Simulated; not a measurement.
{"formula": "Dy5NiPb3", "space_group": "P6_3/mcm", "property": "electric field gradients and quadrupole couplings", "method": {"name": "r²SCAN", "program": "our DFT code", "known_error": "In our tests on 74 crystals, 83 quadrupole couplings of various elements lay typically 10% from the measured ones, and within 25% four times in five, though small ones can be far off."}, "notes": ["The gradients are for atoms at rest. Vzz is the tensor's principal value of largest size. A coupling is the size of eQVzz/h, for the isotope's tabulated quadrupole moment Q (Stone, IAEA, INDC(NDS)-0833, 2021). A site's number counts its element's sites in the structure's order.", "Spin–orbit coupling is left out, which can move the gradients at and beside Pb. In our tests it moved some heavy elements' by next to nothing, and Bi's in Bi₂Se₃ by over half.", "The gradient at Ni is less sure than the known error says. In our repeats of gradients over 0.3 × 10²¹ V/m² that passed our other checks, our DFT code's and VASP's sizes differed by over a quarter at 17 of 48 sites of Ni and 12 of 44 of Ir, against 4% of all others.", "We haven't compared a gradient at Pb with measurement, so the known error doesn't cover it.", "In our tests on five metals of lanthanides with 4f in the core, each relaxed in both codes, our DFT code's and VASP's gradients at atoms other than the lanthanide and Pt differed by up to a quarter, and small ones and their asymmetries by more.", "Any hyperfine field from the 4f moments of Dy is left out.", "The remaining notes are on the crystal's structure and ground state.", "Dy is calculated as trivalent, with its 4f electrons held in the core, so their moment and levels are left out. Its PAW file is pslibrary's, regenerated with an added f projector that was set by agreement with VASP.", "The ground state's values with spin–orbit coupling are our DFT code's without it, plus the changes that VASP finds in r²SCAN, since our DFT code can't add it with our PAW files that hold 4f electrons in the core."], "caution": "Some of these results are doubtful; see the notes after them.", "values": {"sites": {"Dy1": {"Vzz_1e21_V_per_m2": null}, "Dy2": {"Vzz_1e21_V_per_m2": null}, "Ni": {"Vzz_1e21_V_per_m2": -2.2, "asymmetry": 0.0, "Vzz_axis": "along c", "isotope": "61Ni", "quadrupole_coupling_size_MHz": 8.6, "highest_NQR_line_MHz": 4.3}, "Pb": {"Vzz_1e21_V_per_m2": 29.7, "asymmetry": 0.31}}}, "structure": {"cell": {"a": 9.091, "c": 6.708}, "sites": [["Dy", "4d", "1/3", "2/3", 0], ["Dy", "6g", 0.2368, 0, 0.25], ["Ni", "2b", 0, 0, 0], ["Pb", "6g", 0.5999, 0, 0.25]], "relaxed_in": "r²SCAN", "starting_structure": "a calculated one from the Materials Project"}, "ground_state": {"method": "r²SCAN", "program": "our DFT code", "energy_above_hull_meV_per_atom": 15, "magnetic_order_without_4f_moments": "none"}, "notes_on_the_results": {"notes": ["In 10²¹ V/m², Vzz comes out as −0.74 (asymmetry 0.00) at Dy1 and +6.99 (asymmetry 0.77) at Dy2. That isn't given as a value, since the 4f electrons are frozen as a round shell, which leaves out their own gradient.", "By Löwdin's projections, Ni's d orbitals hold 8.91 electrons, and dxy + dx²−y² − (dxz + dyz)/2 − dz² is +0.04, with z along the axis of Vzz. These counts move charge from anions to cations, so they compare only between sites with like neighbours, and to about 0.03 electron. A positive imbalance makes Vzz more positive, but uneven p orbitals, which aren't counted, often outweigh it.", "At Pb, a coarser mesh of k-points may change the gradient by up to a quarter, or by 0.04 × 10²¹ V/m² where it is small."]}, "run_times": {"this_property": ["Our DFT code, r²SCAN single point with electric field gradients, 2 runs (18 atoms): 18 s (288 k-points) and 23 s (490 k-points) on 16 vCPUs (AMD EPYC).", "Our DFT code, r²SCAN single point (18 atoms, 288 k-points): 25 s on 16 vCPUs (AMD EPYC).", "Together these used 18 vCPU-minutes."]}}